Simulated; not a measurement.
{"formula": "CaTiRuO6", "space_group": "P-3", "property": "orbital make-up of the electronic states", "method": {"name": "r²SCAN, with Löwdin's projections of the states", "program": "our DFT code", "known_error": "In our tests on 61 crystals, our DFT code and VASP agreed within 0.05 eV on a centre and 1 point on a share nine times in ten, but another choice of orbitals often changes a share by 10 to 60% of itself, and typically moves a centre by 0.1 eV, or by 0.3 for an early metal's d and 0.7 for a metal's p."}, "notes": ["Our DFT code projects the states on free atoms' orbitals, made orthogonal by Löwdin's method, and our own script averages over energy, so counts and shares are approximate.", "A shell's centre is the mean energy of the middle 80% of its filled states, over all its element's atoms, and its marks are the means around their 10% and 90% points. Its count includes its share of the bonds, so a formally empty shell has one too.", "What a shell has below the lowest energy that is counted, as in the 2s bands of N, O and F, is left out, so its count can be short.", "Energies are from the Fermi level, and states are counted down to −12 eV. A shell may have gaps between its marks, so its centre is a mean and needn't be a level. Weight in a distant band can pull a mark far out, and the centre too.", "Densities of states are of both spins, and are converged to about 5%, except beside narrow peaks and in dips. Those at the Fermi level are averaged over about 0.1 eV, so beside a steep edge they take in its tail.", "The rest of the states lies in shells that aren't named, such as most elements' outer s, or in no orbital, as between the atoms. Most metals' empty p shells aren't projected on, so their neighbours' counts and shares take in part of that weight.", "The empty d shell of Ca is projected on for the shares, and not for the counts.", "The d shell of Ca is wide enough to take in part of the neighbours' states, so its weight at the Fermi level can be too high.", "The remaining notes are on the crystal's structure and ground state.", "Without a U, r²SCAN can turn an insulating oxide or halide with moments into a metal.", "r²SCAN can give a metal moments that are too large, or that the real one lacks, and can choose the wrong order."], "caution": "The crystal's structure or ground state is in some doubt; see the notes after the results.", "structure": {"cell": {"a": 5.101, "c": 9.966}, "sites": [["Ca", "1a", 0, 0, 0], ["Ca", "1b", 0, 0, 0.5], ["Ti", "2d", "1/3", "2/3", 0.2363], ["Ru", "2d", "1/3", "2/3", 0.7396], ["O", "6g", 0.005, 0.3742, 0.6414], ["O", "6g", 0.0076, 0.6371, 0.8541]], "relaxed_in": "r²SCAN", "starting_structure": "a calculated one from the Alexandria database"}, "values": {"filled_shells": {"Ti 3d": {"electrons_per_atom": 1.9, "centre_eV": -3.66, "lower_mark_eV": -5.8, "upper_mark_eV": -1.7}, "Ru 4d": {"electrons_per_atom": 5.4, "centre_eV": -4.94, "lower_mark_eV": -6.2, "upper_mark_eV": -0.6}, "O 2p": {"electrons_per_atom": 4.9, "centre_eV": -2.96, "lower_mark_eV": -5.6, "upper_mark_eV": -1.3}}, "states_at_the_fermi_level_per_eV_per_atom": 0.46, "mean_states_per_eV_per_atom_in_ranges_from_the_fermi_level": {"−1.5 to 0 eV": 0.42, "−0.3 to 0 eV": 0.38, "0 to 0.3 eV": 0.38, "0 to 1.5 eV": 0.29}, "shares_at_the_fermi_level_percent": {"O 2p": 58, "Ru 4d": 36, "Ti 3d": 2, "Ca 3d": 1, "the rest": 3}, "states_at_the_fermi_level_per_eV_per_atom_of_its_element": {"Ca 3d": 0.05, "Ti 3d": 0.08, "Ru 4d": 1.52, "O 2p": 0.4}}, "ground_state": {"method": "r²SCAN", "program": "our DFT code", "energy_above_hull_meV_per_atom": 75, "magnetic_order": "ferromagnetic"}, "notes_on_the_results": {"notes": ["Within 1.5 eV of the Fermi level the density of states, per eV and atom and averaged over about 0.1 eV, is highest (1.31) at −1.45 eV. Unaveraged, it is under 0.002, as in a gap or a very light band, from about +0.28 to +0.83 eV.", "The remaining notes are on the crystal's structure and ground state.", "The crystal's relaxation began in space group P-31c with 18 atoms in the primitive cell, and didn't keep that symmetry.", "The ground state's Fermi level lies about 0.3 eV below a gap of about 0.6 eV, with 2 holes between them for every 18 atoms.", "The ground state leaves out spin–orbit coupling, which is strong on Ru, and can change or remove the moments, and with them the order and any gap."]}, "run_times": {"this_property": ["Our DFT code, r²SCAN single point with density of states, 2 runs (36 atoms, 140 k-points, 728-point k-mesh for the density of states, spin-polarised): 8.0 to 9.1 min each on 16 vCPUs (AMD EPYC).", "Of these, the runs added for the analysis of the shells (methods run: r²SCAN) used 2.1 vCPU-hours.", "Of these, the runs added for the analysis of the Fermi level (methods run: r²SCAN) used 2.4 vCPU-hours.", "A calculation may also rest on runs that weren't added for it."]}}